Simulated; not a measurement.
{"material": "ZrZn on ZnO(0001)", "family": "contacts to zinc oxide and gallium oxide", "design": {"semiconductor": "ZnO", "face": "(0001)", "contact": "ZrZn"}, "name": "ZrZn on ZnO(0001)", "semiconductor": "ZnO", "semiconductor_face": "(0001)", "contact": "ZrZn", "contact_structure": "relaxed from COD 1540230", "contact_space_group": "Pm-3m", "spin": "none, so any magnetic order is left out", "terminating_element": null, "segregated_element": null, "method": "Periodic cells of alternating semiconductor and contact, each with two interfaces and its own orientation of the contact, which takes the strain. The learned potential PET-MAD chose each cell's endings and arrangement. Our DFT code then relaxed all but the semiconductor's middle in r²SCAN (PAW, 480 eV). A barrier joins r²SCAN's Fermi level to the bulk's HSE06 band edges through the electrostatic potential in that middle, with spin–orbit coupling in the valence edge. It is the named face's, and the interface energy is the mean of that face's and the opposite one's. The interface energy is against the bulk semiconductor and the strained contact, whose strain energy is the learned potential's, at the chemical potentials given, which are in the middle of any range that is left free, and against the pure element for any added atoms. That with no reservoir has each cell at the potentials that favour it least, of those that the two crystals allow. A relaxation has settled once its forces are under 0.12 eV/Å and the next step promises under 0.03 eV, or once they are under 0.35 eV/Å and two steps have gained under 0.03 eV.", "check_against_measurements": {"summary": "This method failed its comparison with measurements on such contacts. Against published electron barriers of 28 contacts on ZnO and β-Ga₂O₃, it was 0.57 eV off (root mean square), and 0.28 eV too low on average. The difference between two contacts was 0.75 eV off, which is worse than the 0.25 eV of predicting none, as it makes barriers vary with the metal far more than measured ones do. Compounds and interface energies are unchecked. That comparison came before the search was made to favour stoichiometric faces, and a rerun of most of its cases was still worse than predicting none. The calculated gaps of ZnO and β-Ga₂O₃ are only 2.50 and 4.19 eV, against a measured 3.35 (as quoted in Allen's thesis, University of Canterbury, 2008) and 4.88 (as quoted by Mock et al., Physical Review B 96, 245205, 2017), so hole barriers are probably too low. So these values are this method's, and aren't known to be a real contact's.", "properties": {}}, "notes": ["on this polar face the barrier is rough, as the potential's slope in the semiconductor's middle is followed in a straight line to the face", "every interface is clean and at 0 K; the search lets the outer 3 to 4 Å of each crystal mix, which for a reactive metal can take up most or all of the contact, as that may be only 11 Å thick", "the search is short and can miss the lowest arrangement, and the barriers have no image lowering or band bending", "the k-mesh is shifted to leave out the zone's centre, so states at a band's very edge aren't sampled; a negative barrier means that the Fermi level lies in the band, and its size is rough", "VASP supplied the band edges' small steps from the k-mesh to the true extrema, and the spin–orbit shift", "in choosing the cells, any more or less O than a stoichiometric face has was priced at whichever end of the semiconductor's range of chemical potentials favours it least", "the search could add or remove outer atoms, so the element that meets the contact needn't be the one that usually ends this face"], "caution": "Some of these results are doubtful; see the notes after them.", "electron_barrier_eV": -0.77, "hole_barrier_eV": 3.27, "hse06_band_gap_eV": 2.5, "interface_energy_J_per_m2": -1.93, "interface_energy_with_no_reservoir_J_per_m2": -1.4, "values_are": "means over the cells", "cells_without_a_result": 0, "barrier_standard_error_eV": 0.27, "barrier_standard_error_is": "from the 0.27 eV by which such a contact's cells usually scatter", "chemical_potentials_against_the_elements_eV": {"Zn": -0.33, "O": -2.94, "Zr": -0.33}, "cells": [{"contact_face": "(110)", "contact_strains_percent": [6.6, -4.5], "area_angstrom2": 63.6, "formula": "O64Zn77Zr26", "electron_barrier_eV": -0.77, "hole_barrier_eV": 3.27, "interface_energy_J_per_m2": -1.93, "rough_electron_barrier_at_the_opposite_face_eV": 0.08, "depth_of_the_deepest_atom_whose_bonding_differs_from_the_bulks_angstrom": 5.6, "k_mesh": [6, 2, 1], "largest_force_eV_per_angstrom": 0.081, "relaxation_settled": true, "thickest_mixed_layer_angstrom": 2.5, "contact_atoms": 47, "contact_atoms_over_3.6_angstrom_from_the_semiconductors": 21, "structure_from_the_learned_potential": {"lattice_angstrom": [[0.0, 5.61, 0.0], [-11.336, -2.805, 0.0], [1.505, 3.004, 37.111]], "species": ["Zn", "Zn", "Zn", "Zn", "Zr", "Zr", "Zr", "Zr", "O", "O", "O", "O", "O", "O", "Zr", "Zr", "Zr", "Zn", "Zr", "O", "O", "Zn", "Zn", "Zn", "Zn", "Zn", "Zn", "Zn", "O", "O", "O", "O", "O", "O", "O", "Zn", "Zn", "Zn", "Zn", "Zn", "Zn", "Zn", "O", "O", "O", "O", "O", "O", "O", "Zn", "Zn", "Zn", "Zn", "Zn", "Zn", "Zn", "O", "O", "O", "O", "O", "O", "O", "Zn", "Zn", "Zn", "Zn", "Zn", "Zn", "Zn", "O", "O", "O", "O", "O", "O", "O", "Zn", "Zn", "Zn", "Zn", "Zn", "Zn", "Zn", "O", "O", "O", "O", "O", "O", "O", "Zn", "Zn", "Zn", "Zn", "Zn", "Zn", "Zn", "O", "O", "O", "O", "O", "O", "O", "Zn", "Zn", "Zn", "Zn", "Zn", "Zn", "Zn", "Zn", "Zn", "Zn", "Zn", "Zn", "O", "O", "Zn", "O", "O", "O", "Zn", "Zr", "O", "Zr", "O", "O", "O", "O", "O", "Zr", "O", "O", "Zr", "Zr", "Zr", "O", "Zn", "Zn", "Zn", "Zn", "Zr", "Zn", "Zr", "Zn", "Zn", "Zr", "Zr", "Zn", "Zr", "Zr", "Zr", "Zr", "Zn", "Zn", "Zn", "Zn", "Zr", "Zr", "Zr", "Zr", "Zn", "Zn", "Zn", "Zn"], "cartesian_positions_angstrom": [[-0.659, 3.86, -15.501], [-8.7, -1.87, -15.53], [-6.51, 0.003, -15.471], [-2.825, 2.022, -14.939], [-3.353, -0.744, -14.77], [-0.096, 0.941, -14.656], [-9.176, 0.876, -14.547], [-6.225, 2.789, -14.462], [-5.083, -1.133, -13.503], [-10.3, -0.511, -13.272], [-7.83, 1.838, -13.189], [-10.519, 2.284, -13.209], [-2.546, 4.475, -12.812], [-5.25, 1.813, -12.86], [-0.616, 3.637, -12.706], [-9.002, -2.076, -12.534], [-6.465, 0.228, -12.482], [-2.026, 0.984, -12.333], [-4.067, 3.262, -12.03], [-0.092, 3.742, -10.765], [-3.128, 3.414, -10.32], [-10.878, -1.047, -10.219], [-8.014, -0.916, -10.206], [-9.65, 2.143, -10.126], [-5.197, -0.612, -10.064], [-6.794, 1.732, -10.069], [-2.788, 1.49, -9.952], [-1.682, 4.808, -10.001], [-11.317, -0.943, -8.259], [-8.096, -0.897, -8.225], [-4.911, -0.908, -8.156], [-9.721, 1.893, -8.176], [-6.504, 1.91, -8.139], [-3.2, 1.77, -8.067], [-1.597, 4.652, -8.059], [-4.823, 2.798, -7.577], [-1.577, 2.77, -7.494], [-9.729, 0.024, -7.55], [-8.118, 2.86, -7.501], [-11.328, -2.777, -7.493], [-6.517, 0.036, -7.464], [-3.263, -0.094, -7.43], [-9.719, 0.008, -5.586], [-6.489, 0.009, -5.524], [-8.099, 2.821, -5.548], [-3.246, -0.021, -5.489], [-4.854, 2.804, -5.592], [0.01, 0.007, -5.54], [-1.608, 2.792, -5.537], [0.012, 1.872, -4.89], [-8.116, -0.924, -4.89], [-9.711, 1.868, -4.898], [-4.876, -0.957, -4.89], [-6.468, 1.891, -4.901], [-1.605, 4.664, -4.894], [-3.244, 1.869, -4.904], [0.0, 1.87, -2.929], [-8.097, -0.935, -2.929], [-9.716, 1.87, -2.929], [-4.858, -0.935, -2.929], [-6.478, 1.87, -2.929], [-1.619, 4.675, -2.929], [-3.239, 1.87, -2.929], [-9.716, 0.0, -2.296], [-6.478, 0.0, -2.296], [-8.097, 2.805, -2.296], [-3.239, 0.0, -2.296], [-4.858, 2.805, -2.296], [0.0, 0.0, -2.296], [-1.619, 2.805, -2.296], [-9.716, 0.0, -0.316], [-6.478, 0.0, -0.316], [-8.097, 2.805, -0.316], [-3.239, 0.0, -0.316], [-4.858, 2.805, -0.316], [0.0, 0.0, -0.316], [-1.619, 2.805, -0.316], [0.0, 1.87, 0.316], [-8.097, -0.935, 0.316], [-9.716, 1.87, 0.316], [-4.858, -0.935, 0.316], [-6.478, 1.87, 0.316], [-1.619, 4.675, 0.316], [-3.239, 1.87, 0.316], [0.0, 1.87, 2.296], [-8.097, -0.935, 2.296], [-9.716, 1.87, 2.296], [-4.858, -0.935, 2.296], [-6.478, 1.87, 2.296], [-1.619, 4.675, 2.296], [-3.239, 1.87, 2.296], [-9.716, 0.0, 2.929], [-6.478, 0.0, 2.929], [-8.097, 2.805, 2.929], [-3.239, 0.0, 2.929], [-4.858, 2.805, 2.929], [0.0, 0.0, 2.929], [-1.619, 2.805, 2.929], [-9.733, 0.004, 4.952], [-6.504, 0.038, 4.896], [-8.167, 2.828, 4.891], [-3.25, -0.054, 4.953], [-4.801, 2.824, 4.891], [-0.038, 0.028, 4.934], [-1.551, 2.757, 4.978], [0.071, 1.832, 5.71], [-8.096, -0.911, 5.582], [-9.758, 1.871, 5.605], [-4.946, -0.949, 5.673], [-6.512, 1.892, 5.544], [-1.604, 4.632, 5.578], [-3.209, 1.84, 5.276], [-6.3, 3.248, 7.541], [-0.141, 4.049, 7.707], [-2.529, -0.542, 7.895], [-5.368, 0.081, 7.941], [-9.183, 2.232, 7.957], [-2.356, 1.395, 8.358], [-7.831, 3.182, 8.953], [-8.235, -0.459, 8.182], [0.306, 2.095, 7.864], [-5.399, 1.853, 8.872], [-3.981, -0.985, 9.152], [-3.626, 2.599, 9.135], [-0.62, 1.166, 9.377], [0.542, 5.116, 9.782], [-6.804, 2.072, 10.383], [-8.245, 0.499, 10.502], [-3.038, 3.073, 10.959], [-5.767, 3.57, 11.303], [-2.172, 0.548, 11.048], [-5.656, 0.502, 11.305], [-3.849, -0.639, 11.215], [-0.173, 2.458, 10.907], [-8.377, 2.997, 11.698], [-10.143, 1.142, 11.311], [-7.255, -0.69, 12.04], [-1.884, 2.253, 12.35], [-9.25, -0.204, 12.758], [-1.166, -0.651, 13.062], [-4.97, 2.955, 13.214], [1.058, 0.673, 13.133], [-7.703, 2.279, 13.423], [-9.129, -0.015, 14.826], [-6.442, -1.267, 14.829], [-3.344, 4.378, 14.884], [-3.24, 1.557, 15.002], [-0.695, 3.415, 15.2], [-6.111, 1.437, 15.288], [-0.468, 6.296, 15.373], [-9.026, 2.769, 15.467], [-7.443, 4.027, 17.427], [-4.602, 0.122, 17.482], [0.837, 4.209, 17.519], [-1.986, 2.286, 17.596], [-7.777, 1.138, 17.395], [-4.634, 3.011, 17.139], [1.059, 1.463, 17.531], [-1.939, 5.014, 17.346], [-6.067, 2.1, 19.33], [-3.224, 4.125, 19.876], [-8.876, -0.197, 19.784], [-0.587, 0.372, 19.62], [-6.047, -0.714, 20.036], [-3.423, 1.3, 20.038], [-8.937, 2.611, 19.913], [-0.376, 3.214, 20.026]]}, "structure_relaxed_in_r2scan": {"lattice_angstrom": [[0.0, 5.61, 0.0], [-11.336, -2.805, 0.0], [1.299, 3.053, 37.168]], "species": ["Zn", "Zn", "Zn", "Zn", "Zr", "Zr", "Zr", "Zr", "O", "O", "O", "O", "O", "O", "Zr", "Zr", "Zr", "Zn", "Zr", "O", "O", "Zn", "Zn", "Zn", "Zn", "Zn", "Zn", "Zn", "O", "O", "O", "O", "O", "O", "O", "Zn", "Zn", "Zn", "Zn", "Zn", "Zn", "Zn", "O", "O", "O", "O", "O", "O", "O", "Zn", "Zn", "Zn", "Zn", "Zn", "Zn", "Zn", "O", "O", "O", "O", "O", "O", "O", "Zn", "Zn", "Zn", "Zn", "Zn", "Zn", "Zn", "O", "O", "O", "O", "O", "O", "O", "Zn", "Zn", "Zn", "Zn", "Zn", "Zn", "Zn", "O", "O", "O", "O", "O", "O", "O", "Zn", "Zn", "Zn", "Zn", "Zn", "Zn", "Zn", "O", "O", "O", "O", "O", "O", "O", "Zn", "Zn", "Zn", "Zn", "Zn", "Zn", "Zn", "Zn", "Zn", "Zn", "Zn", "Zn", "O", "O", "Zn", "O", "O", "O", "Zn", "Zr", "O", "Zr", "O", "O", "O", "O", "O", "Zr", "O", "O", "Zr", "Zr", "Zr", "O", "Zn", "Zn", "Zn", "Zn", "Zr", "Zn", "Zr", "Zn", "Zn", "Zr", "Zr", "Zn", "Zr", "Zr", "Zr", "Zr", "Zn", "Zn", "Zn", "Zn", "Zr", "Zr", "Zr", "Zr", "Zn", "Zn", "Zn", "Zn"], "cartesian_positions_angstrom": [[-0.559, 3.826, -15.553], [-8.495, -1.792, -15.514], [-6.311, 0.04, -15.382], [-2.658, 1.942, -14.902], [-3.174, -0.84, -14.754], [0.047, 0.82, -14.686], [-9.085, 0.934, -14.631], [-6.07, 2.769, -14.389], [-4.947, -1.127, -13.476], [-10.137, -0.523, -13.401], [-7.758, 1.806, -13.212], [-10.419, 2.227, -13.141], [-2.359, 4.387, -12.749], [-5.182, 1.851, -12.704], [-0.44, 3.502, -12.709], [-8.878, -2.108, -12.536], [-6.373, 0.189, -12.484], [-1.885, 0.904, -12.298], [-4.003, 3.316, -11.969], [-0.07, 3.876, -10.738], [-3.057, 3.276, -10.262], [-10.958, -0.988, -10.264], [-8.009, -0.933, -10.186], [-9.714, 2.252, -10.106], [-5.193, -0.503, -10.051], [-7.056, 1.711, -10.086], [-2.836, 1.365, -9.922], [-1.735, 4.756, -9.979], [-11.349, -0.927, -8.283], [-8.121, -0.884, -8.204], [-4.947, -0.908, -8.154], [-9.757, 1.92, -8.155], [-6.559, 1.914, -8.165], [-3.239, 1.75, -8.031], [-1.629, 4.654, -8.023], [-4.87, 2.789, -7.619], [-1.62, 2.761, -7.508], [-9.763, 0.041, -7.572], [-8.145, 2.875, -7.491], [-11.363, -2.755, -7.495], [-6.54, 0.055, -7.468], [-3.302, -0.108, -7.404], [-9.738, 0.012, -5.592], [-6.507, 0.014, -5.52], [-8.117, 2.826, -5.532], [-3.269, -0.027, -5.461], [-4.875, 2.803, -5.605], [-0.008, 0.015, -5.531], [-1.626, 2.791, -5.534], [-0.004, 1.88, -4.895], [-8.134, -0.915, -4.897], [-9.73, 1.871, -4.906], [-4.902, -0.964, -4.895], [-6.482, 1.896, -4.907], [-1.619, 4.663, -4.9], [-3.267, 1.873, -4.915], [0.0, 1.87, -2.929], [-8.097, -0.935, -2.929], [-9.716, 1.87, -2.929], [-4.858, -0.935, -2.929], [-6.478, 1.87, -2.929], [-1.619, 4.675, -2.929], [-3.239, 1.87, -2.929], [-9.716, 0.0, -2.296], [-6.478, 0.0, -2.296], [-8.097, 2.805, -2.296], [-3.239, 0.0, -2.296], [-4.858, 2.805, -2.296], [0.0, 0.0, -2.296], [-1.619, 2.805, -2.296], [-9.716, 0.0, -0.316], [-6.478, 0.0, -0.316], [-8.097, 2.805, -0.316], [-3.239, 0.0, -0.316], [-4.858, 2.805, -0.316], [0.0, 0.0, -0.316], [-1.619, 2.805, -0.316], [0.0, 1.87, 0.316], [-8.097, -0.935, 0.316], [-9.716, 1.87, 0.316], [-4.858, -0.935, 0.316], [-6.478, 1.87, 0.316], [-1.619, 4.675, 0.316], [-3.239, 1.87, 0.316], [0.0, 1.87, 2.296], [-8.097, -0.935, 2.296], [-9.716, 1.87, 2.296], [-4.858, -0.935, 2.296], [-6.478, 1.87, 2.296], [-1.619, 4.675, 2.296], [-3.239, 1.87, 2.296], [-9.716, 0.0, 2.929], [-6.478, 0.0, 2.929], [-8.097, 2.805, 2.929], [-3.239, 0.0, 2.929], [-4.858, 2.805, 2.929], [0.0, 0.0, 2.929], [-1.619, 2.805, 2.929], [-9.736, 0.051, 4.93], [-6.517, 0.021, 4.887], [-8.237, 2.903, 4.882], [-3.279, -0.065, 4.954], [-4.865, 2.823, 4.895], [-0.073, -0.02, 4.918], [-1.637, 2.801, 4.96], [0.021, 1.857, 5.223], [-8.113, -0.875, 5.685], [-9.785, 1.936, 5.7], [-4.957, -0.929, 5.682], [-6.561, 1.889, 5.553], [-1.621, 4.643, 5.757], [-3.276, 1.824, 5.211], [-6.035, 3.212, 7.561], [0.702, 4.27, 8.052], [-2.099, -0.432, 8.034], [-5.031, -0.067, 8.092], [-8.071, 1.502, 7.504], [-1.826, 1.463, 8.699], [-7.597, 2.979, 8.902], [-8.443, -0.864, 8.41], [1.075, 2.46, 9.31], [-5.034, 1.808, 8.832], [-3.571, -0.919, 9.269], [-3.309, 2.617, 9.272], [-0.423, 1.242, 10.067], [0.522, 5.106, 9.916], [-6.516, 2.016, 10.389], [-7.9, 0.393, 10.485], [-2.902, 3.043, 11.159], [-5.505, 3.517, 11.357], [-2.035, 0.551, 11.466], [-5.45, 0.464, 11.371], [-3.723, -0.703, 11.362], [-0.223, 2.637, 11.563], [-8.015, 2.939, 11.547], [-9.833, 0.898, 11.151], [-7.08, -0.803, 12.044], [-1.882, 2.364, 12.766], [-9.111, -0.46, 12.582], [-1.596, -0.358, 13.39], [-5.049, 2.764, 13.318], [0.872, -0.228, 13.578], [-7.888, 2.216, 13.383], [-9.357, -0.021, 14.514], [-6.635, -1.482, 14.856], [-3.664, 4.456, 14.985], [-3.411, 1.598, 15.191], [-0.864, 3.627, 15.261], [-6.288, 1.215, 15.3], [-0.542, 6.557, 15.625], [-9.008, 2.836, 15.61], [-7.536, 4.377, 17.47], [-4.679, 0.153, 17.652], [0.791, 4.024, 17.484], [-2.216, 2.409, 17.779], [-7.815, 1.489, 17.534], [-4.945, 3.028, 16.997], [1.081, 1.29, 17.775], [-2.039, 5.08, 17.322], [-6.05, 2.35, 19.42], [-3.276, 4.222, 20.039], [-8.893, -0.082, 19.887], [-0.663, 0.249, 19.614], [-6.045, -0.511, 20.146], [-3.559, 1.364, 20.182], [-8.99, 2.736, 19.856], [-0.431, 3.108, 20.089]]}}], "notes_on_the_results": {"notes": ["in cell 1 one or more of the contact's atoms have at least four O neighbours, as in their oxide, which the mixed layer's thickness can miss; the barrier is that of this reacted interface", "at electron barriers under 0.37 eV the Fermi level is inside r²SCAN's own conduction band, whose electrons may hold the barrier up", "in its cell the two crystals have mixed, so the interface isn't abrupt: the barrier there is that of the mixed layer found, and not of the contact's own crystal and face, and the interface energy includes the heat of that reaction, as far as this thin cell and short search let it go", "the search could add or remove atoms at the chemical potentials given, as if from a reservoir, and the interface energy includes what that gained; had the two crystals been their only source, with pure elements left over, the same cells would give −1.40 J/m², or less if those elements reacted in turn"]}, "run_times": ["structure search with the learned potential PET-MAD, 2 runs (160 to 167 atoms): 773 to 939 s each on 16 vCPUs (AMD EPYC).", "r²SCAN relaxation in our DFT code (167 atoms): 1,150 s on 16 vCPUs (Intel Xeon).", "r²SCAN single point in our DFT code (167 atoms): 893 s on 16 vCPUs (Intel Xeon)."]}